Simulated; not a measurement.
{"material": "Ca3Cu2Al7", "space_group": "R-3m (166)", "method": "Plane-wave PAW DFT in our DFT code, on a perfect, fully ordered crystal, which may really be disordered, or stable only at another pressure or temperature. The main method, r²SCAN, relaxed it at 0 K within its space group, and searched its primitive cell for a lower electronic or magnetic state. Its Fermi surface is in r²SCAN, PBEsol, LAK (the meta-GGA of Lebeda, Aschebrock and Kümmel) and HSE06, all from that structure and any moments, with no further search. Spin–orbit coupling is left out unless it's named. The interpolated bands were cut into sheets at a row of energies, for a thermal mean at 295 K, and Chambers's formula was summed over the electrons' semiclassical orbits on them, without magnetic breakdown. Except in any section on phonons, the scattering isn't calculated. Every state is assumed to have either the same mean free path λ or the same relaxation time, whose size then cancels from the weak-field Hall coefficient. In r²SCAN, PBEsol, LAK and HSE06 the sheets are the program's coarser ones, since the run with the usual ones failed. The Hall tensors for assumed scattering in r²SCAN, PBEsol, LAK and HSE06, at 295 K, and any bands' parts of them, come instead from further runs, in which our own code summed the weak-field limit of Chambers's formula over the sheets' triangles, with no orbits. Those sheets were cut at the usual accuracy, though in LAK and HSE06 without the program's optional refinement.", "definitions": "The Hall tensor R is that of E = (R B) × J, and is negative for electrons. Its mean is a third of its trace. The Hall density is 1/|eR|, from that mean, and counts the carriers only for a single round pocket. ρλ is the resistivity times an equal path, and its mean is that of the mean conductivity. The Hall mobility is the size of the mean R over the mean resistivity, so in an anisotropic metal it mixes directions. It's left out where the anisotropy is extreme, or puts it above the mobility for every choice of axes. The ballistic conductance is per area of the named plane. x lies along a, y in the plane of a and b, and z at right angles to both.", "tests": "Our tests, as shares of a Hall tensor's largest component (or of 0.5e-10 m³/C, if that is more), for assumed scattering: in the main method, finer meshes and sheets moved about 4,000 metals' tensors at 0 K by a median 0.3%, about one in 100 by over 10%, and the worst by 56%. Our own sum over the triangles stands in for the orbits where the usual sheets failed, where ρλ differs over tenfold between directions, or where the tensors at 0 and 295 K lie very far apart. In PBEsol, VASP with BoltzTraP2 repeated 131 cells of up to 8 atoms within a median 2.5% for equal paths and 5% for equal times, though a tenth were over about 20% off, and the worst 73%. The finer settings moved the mean transverse magnetoresistance at 100 T nm by a median 0.3% of itself and up to 20%, where it's over 0.001%. HSE06's k-mesh is twice as coarse as the others', and neither it nor the phonons' meshes were tested.", "lab_check": "Our Hall coefficients missed their lab check, which was fixed beforehand for equal paths. In 15 nonmagnetic compounds at room temperature, two of them silicides and none an aluminide, the main method's differed from the measured ones by a median 59%, with one sign wrong, and 5 of 14 elements' signs were wrong too. For equal times the compounds' differed by 57%, with no sign wrong. With the phonons' own scattering they differed by 39%, with no sign wrong, in the 14 that gave a value. Most of the measurements are of films or were read off figures, and three doubtful ones were left out. Other studies of three of our worst misses, which we looked for only afterwards, differ from those used by up to tenfold and lie nearer to ours, so these figures may overstate our errors up to twofold.", "doubts": ["Some of these results are doubtful; see the notes after them."], "with_the_phonons'_scattering": "Its phonons weren't calculated, so its stability is unchecked too.", "Hall_coefficient_at_295_K_for_assumed_scattering_1e-10_m3_C": {"r²SCAN": {"equal_mean_free_paths": {"field along a": 1.16, "field along c": 2.15, "mean": 1.49}, "equal_relaxation_times": {"field along a": 0.555, "field along c": 2.41, "mean": 1.17}}, "PBEsol": {"equal_mean_free_paths": {"field along a": 1.12, "field along c": 1.72, "mean": 1.32}, "equal_relaxation_times": {"field along a": 0.439, "field along c": 1.84, "mean": 0.907}}, "LAK": {"equal_mean_free_paths": {"field along a": 1.03, "field along c": 2.29, "mean": 1.45}, "equal_relaxation_times": {"field along a": 0.403, "field along c": 2.57, "mean": 1.13}}, "HSE06": {"equal_mean_free_paths": {"field along a": 0.969, "field along c": 2.1, "mean": 1.34}, "equal_relaxation_times": {"field along a": 0.065, "field along c": 2.43, "mean": 0.853}}}, "its_mean_for_equal_paths": {"sign": "All 4 methods with a value have it positive, though they share that assumption.", "range_across_methods_1e-10_m3_C": 0.17, "as_percent_of_their_mean_size": 12.0}, "from_that_mean": {"r²SCAN": {"sign": "as of holes", "Hall_density_1e22_per_cm3": 4.19, "Hall_density_per_atom": 0.799, "Hall_mobility_for_each_nm_of_path_cm2_V_s": 0.938}, "PBEsol": {"sign": "as of holes", "Hall_density_1e22_per_cm3": 4.73, "Hall_density_per_atom": 0.901, "Hall_mobility_for_each_nm_of_path_cm2_V_s": 0.86}, "LAK": {"sign": "as of holes", "Hall_density_1e22_per_cm3": 4.3, "Hall_density_per_atom": 0.82, "Hall_mobility_for_each_nm_of_path_cm2_V_s": 0.902}, "HSE06": {"sign": "as of holes", "Hall_density_1e22_per_cm3": 4.64, "Hall_density_per_atom": 0.884, "Hall_mobility_for_each_nm_of_path_cm2_V_s": 0.851}}, "by_band_in_r²SCAN_for_equal_paths": {"about": "The bands near the Fermi level, upwards in energy, but for those with next to no part. Two that a screw axis sticks together on a face of the zone count as one.", "bands": [{"percent_of_the_conductivity": 0.1, "part_of_the_mean_Hall_coefficient_1e-10_m3_C": 0.061}, {"percent_of_the_conductivity": 33.6, "part_of_the_mean_Hall_coefficient_1e-10_m3_C": 4.35}, {"percent_of_the_conductivity": 39.3, "part_of_the_mean_Hall_coefficient_1e-10_m3_C": -1.15}, {"percent_of_the_conductivity": 16.0, "part_of_the_mean_Hall_coefficient_1e-10_m3_C": -0.22}, {"percent_of_the_conductivity": 11.0, "part_of_the_mean_Hall_coefficient_1e-10_m3_C": -1.55}]}, "magnetoresistance": {"about": "The rise of the resistivity in a field, in % and to no finer than 0.001, for equal paths. It depends only on the field times the path. A mean is over fields and currents along x, y and z. These values have no lab check.", "transverse_mean": {"r²SCAN": {"100 T nm": 2.6, "1000 T nm": 58.0}, "PBEsol": {"100 T nm": 3.1, "1000 T nm": 62.0}, "LAK": {"100 T nm": 2.4, "1000 T nm": 55.0}, "HSE06": {"100 T nm": 2.5, "1000 T nm": 55.0}}, "longitudinal_mean": {"r²SCAN": {"100 T nm": 1.0, "1000 T nm": 18.0}, "PBEsol": {"100 T nm": 1.1, "1000 T nm": 19.0}, "LAK": {"100 T nm": 1.0, "1000 T nm": 18.0}, "HSE06": {"100 T nm": 1.0, "1000 T nm": 18.0}}, "in_r²SCAN_at_100_T_nm": {"field along x": {"current along x": 0.82, "current along y": 1.6, "current along z": 4.2}, "field along y": {"current along x": 1.6, "current along y": 0.82, "current along z": 4.2}, "field along z": {"current along x": 2.1, "current along y": 2.1, "current along z": 1.5}}}, "Fermi_surface": {"r²SCAN": {"rho_lambda_1e-16_ohm_m2": {"along a": 13.6, "along c": 24.0, "mean": 15.9}, "mean_speed_1e5_m_s": 7.19, "ballistic_conductance_1e15_S_m2": {"(0001)": 0.346, "(10-10)": 0.511, "(11-20)": 0.522, "(10-11)": 0.506}}, "PBEsol": {"rho_lambda_1e-16_ohm_m2": {"along a": 13.1, "along c": 23.6, "mean": 15.4}, "mean_speed_1e5_m_s": 6.79, "ballistic_conductance_1e15_S_m2": {"(0001)": 0.353, "(10-10)": 0.529, "(11-20)": 0.543, "(10-11)": 0.524}}, "LAK": {"rho_lambda_1e-16_ohm_m2": {"along a": 13.7, "along c": 24.9, "mean": 16.1}, "mean_speed_1e5_m_s": 7.3, "ballistic_conductance_1e15_S_m2": {"(0001)": 0.336, "(10-10)": 0.506, "(11-20)": 0.517, "(10-11)": 0.5}}, "HSE06": {"rho_lambda_1e-16_ohm_m2": {"along a": 13.4, "along c": 24.9, "mean": 15.8}, "mean_speed_1e5_m_s": 8.19, "ballistic_conductance_1e15_S_m2": {"(0001)": 0.337, "(10-10)": 0.515, "(11-20)": 0.527, "(10-11)": 0.509}}}, "at_0_K": {"Hall_coefficient_1e-10_m3_C": {"r²SCAN": {"equal_mean_free_paths": {"field along a": 0.363, "field along c": 2.44, "mean": 1.05}, "equal_relaxation_times": {"field along a": 0.174, "field along c": 2.44, "mean": 0.928}}}, "largest_change_of_a_component_with_finer_meshes_and_sheets_in_r²SCAN": {"equal_mean_free_paths": {"1e-10_m3_C": 0.015, "percent_of_the_largest_component": 0.6}, "equal_relaxation_times": {"1e-10_m3_C": 0.005, "percent_of_the_largest_component": 0.2}}}, "copper_calculated_likewise": {"Hall_coefficient_at_295_K_1e-10_m3_C": {"with_the_phonons'_scattering": {"r²SCAN": -0.399, "PBEsol": -0.389, "RPBE": -0.477}, "equal_mean_free_paths": {"r²SCAN": -0.357, "PBEsol": -0.358, "LAK": -0.35, "HSE06": -0.375}, "equal_relaxation_times": {"r²SCAN": -0.452, "PBEsol": -0.453, "LAK": -0.444, "HSE06": -0.472}}, "transverse_magnetoresistance_at_100_T_nm_percent": {"r²SCAN": 0.027, "PBEsol": 0.027, "LAK": 0.027, "HSE06": 0.028}}, "structure_in_r²SCAN": {"conventional_cell": {"lengths_A": [5.5564, 5.5564, 25.6596], "angles_deg": [90.0, 90.0, 120.0]}, "primitive_vectors_A": [[2.7782, 1.604, 8.5532], [-2.7782, 1.604, 8.5532], [0.0, -3.208, 8.5532]], "fractional_sites": [["Ca", 0.0, 0.0, 0.0], ["Ca", 0.1431, 0.1431, 0.1431], ["Ca", 0.8569, 0.8569, 0.8569], ["Cu", 0.3349, 0.3349, 0.3349], ["Cu", 0.6651, 0.6651, 0.6651], ["Al", 0.5, 0.5, 0.5], ["Al", 0.4215, 0.9269, 0.4215], ["Al", 0.4215, 0.4215, 0.9269], ["Al", 0.9269, 0.4215, 0.4215], ["Al", 0.5785, 0.0731, 0.5785], ["Al", 0.0731, 0.5785, 0.5785], ["Al", 0.5785, 0.5785, 0.0731]]}, "notes_on_the_results": {"doubts": ["In r²SCAN its bands' parts of the mean Hall coefficient for equal paths nearly cancel, so unequal scattering could change even its sign."]}, "run_times": ["r²SCAN relaxation of the crystal, with a search for lower electronic states, in our DFT code (12 atoms): 226 s on 32 vCPUs (Intel Xeon).", "r²SCAN Fermi sheets at 295 K, with their orbits in a magnetic field, in our DFT code, in which at least one calculation stopped for want of memory: 158 s on 16 vCPUs (Intel Xeon).", "r²SCAN Fermi sheets at 295 K, with their orbits in a magnetic field, in our DFT code (12 atoms): 120 s on 16 vCPUs (Intel Xeon).", "r²SCAN Fermi sheets at 0 K, with their orbits in a magnetic field, in our DFT code, 2 runs (12 atoms): 59 to 197 s each on 16 vCPUs (Intel Xeon).", "PBEsol Fermi sheets at 295 K, with their orbits in a magnetic field, in our DFT code, in which at least one calculation stopped for want of memory: 80 s on 16 vCPUs (AMD EPYC 9755).", "PBEsol Fermi sheets at 295 K, with their orbits in a magnetic field, in our DFT code (12 atoms): 47 s on 16 vCPUs (AMD EPYC).", "LAK Fermi sheets at 295 K, with their orbits in a magnetic field, in our DFT code, in which at least one calculation stopped for want of memory: 214 s on 16 vCPUs (AMD EPYC 9755).", "LAK Fermi sheets at 295 K, with their orbits in a magnetic field, in our DFT code (12 atoms): 65 s on 16 vCPUs (Intel Xeon).", "HSE06 Fermi sheets at 295 K, with their orbits in a magnetic field, in our DFT code, in which at least one calculation stopped for want of memory: 169 s on 16 vCPUs (Intel Xeon).", "HSE06 Fermi sheets at 295 K, with their orbits in a magnetic field, in our DFT code (12 atoms): 100 s on 16 vCPUs (AMD EPYC 9755).", "r²SCAN Fermi sheets at 295 K, for the sum over their triangles, in our DFT code (12 atoms): 218 s on 16 vCPUs (AMD EPYC).", "PBEsol Fermi sheets at 295 K, for the sum over their triangles, in our DFT code, 2 runs (12 atoms): 47 to 344 s each on 16 vCPUs (AMD EPYC).", "LAK Fermi sheets at 295 K, for the sum over their triangles, in our DFT code (12 atoms): 46 s on 16 vCPUs (AMD EPYC).", "HSE06 Fermi sheets at 295 K, for the sum over their triangles, in our DFT code (12 atoms): 534 s on 16 vCPUs (AMD EPYC)."]}